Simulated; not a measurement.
{"formula": "VMoIrSi", "space_group": "F-43m", "property": "band gap", "method": {"name": "HSE06, without phonons or spin–orbit coupling, but for the values that name the coupling", "program": "dft", "known_error": "In our tests HSE06 closed several narrow gaps, of up to 0.3 eV, and an optical one of 0.75 eV. A zero can also be false where the real crystal has a lower symmetry."}, "structure": {"cell": {"a": 5.999}, "sites": [["V", "4a", 0, 0, 0], ["Mo", "4c", 0.25, 0.25, 0.25], ["Ir", "4d", 0.75, 0.75, 0.75], ["Si", "4b", 0.5, 0.5, 0.5]], "relaxed_in": "r²SCAN", "starting_structure": "a calculated one from the Alexandria database"}, "values": {"band_gap_eV": 0.0, "band_gap_with_spin_orbit_eV": 0.0}, "ground_state": {"method": "r²SCAN", "program": "dft", "energy_above_hull_meV_per_atom": 96, "band_gap_eV": 0.0, "band_gap_with_spin_orbit_eV": 0.0, "magnetic_order": "none"}, "notes_on_the_results": {"notes": ["The valence and conduction bands overlap, by at least 0.29 eV.", "When HSE06 is made self-consistent with spin–orbit coupling, any gap is still under 0.05 eV."]}, "run_times": {"this_property": ["HSE06 single point with band energies (4 atoms, 7×7×7 k-mesh, bands at 5 k-points): 9 s on 16 vCPUs (AMD EPYC).", "HSE06+SOC single point with band energies (4 atoms, 7×7×7 k-mesh, bands at 2 k-points): 67 s on 16 vCPUs (AMD EPYC).", "Together these used 20 vCPU-minutes."]}}